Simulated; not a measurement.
{"formula": "Sr2PrCu2GaO7", "space_group": "Ima2", "property": "refractive index and optical absorption", "method": {"name": "r²SCAN by independent particles, moved to HSE06's gap, without excitons, local fields, phonons or spin–orbit coupling", "program": "our DFT code", "known_error": "We have no test on magnets or with 4f electrons held in the core, and in our tests on 54 other crystals with direct gaps over 1.2 eV, it missed the refractive index measured below the gap by 3% on average."}, "notes": ["The onsets share the error of HSE06's gap. In our tests on nine magnetic oxides of copper, HSE06's gap was always wider than the measured one, by 1.4 eV on average.", "Coordinates of k are in the reciprocal axes of the conventional cell.", "The remaining notes are on the crystal's structure and ground state.", "Pr is calculated as trivalent, with its 4f electrons held in the core, so their moment and levels are left out. Its PAW file is pslibrary's, regenerated with an added f projector that was set by agreement with VASP.", "Pr's filled 4f level can really lie above the anions' bands, and narrow the gap greatly.", "r²SCAN can choose the wrong magnetic order, or give one to a crystal that really has none."], "caution": "Some of these results are doubtful; see the notes after them.", "structure": {"cell": {"a": 23.065, "b": 5.551, "c": 5.438}, "sites": [["Sr", "8c", 0.1528, 0.0178, 0], ["Pr", "4a", 0, 0, 0.0035], ["Cu", "8c", 0.0768, 0.5011, 0.0039], ["Ga", "4b", 0.25, 0.5707, 0.9645], ["O", "4b", 0.25, 0.6247, 0.6198], ["O", "8c", 0.0671, 0.2481, 0.2525], ["O", "8c", 0.0696, 0.7503, 0.7545], ["O", "8c", 0.1774, 0.0468, 0.5282]], "relaxed_in": "r²SCAN", "starting_structure": "a calculated one from the Materials Project"}, "values": {"refractive_index_at_long_wavelengths": 2.13, "electronic_permittivity": 4.52, "refractive_index_at_589_nm": 2.26, "refractive_index_at_589_nm_by_polarisation": {"along a": 1.97, "along b": 2.41, "along c": 2.38}, "birefringence_at_long_wavelengths": 0.305, "birefringence_at_589_nm": 0.437, "abbe_number": 9.1, "onset_of_direct_absorption_at_1_per_μm_eV": 3.22, "onset_above_band_gap_eV": 0.54, "onset_of_direct_absorption_at_10_per_μm_eV": 3.45, "direct_absorption_at_589_nm_per_μm": 0, "efficiency_of_an_ideal_solar_cell_0.5_μm_thick_by_direct_absorption_percent": 2.2}, "ground_state": {"method": "r²SCAN", "program": "our DFT code", "energy_above_hull_meV_per_atom": 0, "magnetic_order_without_4f_moments": "antiferromagnetic"}, "notes_on_the_results": {"notes": ["Every transition is moved up by 2.21 eV, which makes the least direct gap 3.20 eV, as in HSE06. The band gap in HSE06 is 2.67 eV, and without phonons nothing is absorbed between the two.", "The transition across r²SCAN's least direct gap, at the zone-boundary point k = (0, 0.5, 0.5), is weak: its Kane energy 2|p|²/m is 0.05 eV, as a mean over polarisations (0.16 along a, 0.00 along b and 0.00 along c). No transition at that point up to 3.0 eV higher has a mean Kane energy of 1 eV.", "The polarisations' onsets lie close together: their spread, from where one reaches 1 per μm to where all do, is 0.05 eV.", "Up to 10 eV, the mean ε₂, smoothed, has peaks of 10 at 3.6 eV and 2.3 at 7.1 eV.", "Sunlight (AM1.5G) offers 4.3 mA/cm² above the band gap of 2.67 eV, of which a film 500 nm thick on a mirror, with no reflection at its front, absorbs 1.0 by direct transitions. With only the radiative loss of a perfect absorber with that gap, a film's efficiency would be 2.2%. With so indirect a gap a real film also absorbs with a phonon's help, as silicon does, and could be far more efficient. That is as uncertain as the absorption near the edge.", "The shift exceeds the gap that it corrects, so the strength of the absorption near the edge is uncertain. Where that absorption is strong, the index is uncertain too, even at long wavelengths. In a magnet one shift for all transitions is crude, and those within an ion's own shell, which colour many such crystals, are missing. The 4f electrons of Pr are held in the core, so every transition from or to them is missing, and the real crystal can absorb light below these onsets.", "The remaining notes are on the crystal's structure and ground state.", "Without a U, the gap in r²SCAN of a compound with moments on an open d shell can be several times too narrow."]}, "run_times": {"this_property": ["Our DFT code, HSE06 single point with band energies (26 atoms, 25 k-points, bands at 5 k-points, spin-polarised): 28 min on 16 vCPUs (AMD EPYC).", "Our DFT code, r²SCAN single point with independent-particle optics, 2 runs (26 atoms, 147 k-points, spin-polarised): 2.9 min (1 k-point for the optics, 64 empty bands) and 71 min (106 empty bands) on 16 vCPUs (AMD EPYC).", "Together these used 27 vCPU-hours."]}}